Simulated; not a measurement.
{"formula": "TiO2", "space_group": "Pnma", "property": "electric field gradients and quadrupole couplings", "method": {"name": "r²SCAN", "program": "dft", "known_error": "In our tests on 74 crystals, 83 quadrupole couplings of various elements lay typically 10% from the measured ones, and within 25% four times in five, though small ones can be far off."}, "notes": ["The gradients are for atoms at rest. Vzz is the tensor's principal value of largest size. A coupling is the size of eQVzz/h, for the isotope's tabulated quadrupole moment Q (Stone, IAEA, INDC(NDS)-0833, 2021). A site's number counts its element's sites in the structure's order.", "The remaining notes are on the crystal's structure and ground state.", "A real form can lie above another if it is made at high pressure or temperature. DFT can also misrank two forms, as r²SCAN puts rutile above anatase, and hcp Co above bcc.", "The gap in r²SCAN is typically 20 to 30% too narrow, by our tests."], "values": {"sites": {"Ti": {"Vzz_1e21_V_per_m2": -2.47, "asymmetry": 0.77, "Vzz_axis": "along b", "isotope": "49Ti", "quadrupole_coupling_size_MHz": 14.7, "highest_NQR_line_MHz": 2.96}, "O1": {"Vzz_1e21_V_per_m2": -2.17, "asymmetry": 0.06, "isotope": "17O", "quadrupole_coupling_size_MHz": 1.34, "highest_NQR_line_MHz": 0.402}, "O2": {"Vzz_1e21_V_per_m2": 0.91, "asymmetry": 0.29, "isotope": "17O", "quadrupole_coupling_size_MHz": 0.566, "highest_NQR_line_MHz": 0.167}}}, "measured": ["Measured on TiO2 (P42/mnm): field gradient asymmetry 0.19 (for Ti, at room temperature, by nuclear magnetic resonance, on a powder).", "Measured on TiO2 (I41/amd): quadrupole coupling 4.79 MHz (for Ti, for ⁴⁹Ti, at room temperature, by nuclear magnetic resonance, on a powder)."], "structure": {"cell": {"a": 9.402, "b": 2.959, "c": 4.887}, "sites": [["Ti", "4c", 0.1365, 0.25, 0.0867], ["O", "4c", 0.2648, 0.25, 0.3785], ["O", "4c", 0.4736, 0.25, 0.7075]], "relaxed_in": "r²SCAN", "starting_structure": "a measured one from the Crystallography Open Database"}, "ground_state": {"method": "r²SCAN", "program": "dft", "energy_above_hull_meV_per_atom": 57, "magnetic_order": "none"}, "notes_on_the_results": {"notes": ["The remaining notes are on the crystal's structure and ground state.", "The crystal lies 57 meV per atom above another structure of this formula, a measured one (COD 7206075) in space group I4_1/amd."]}, "run_times": {"this_property": ["r²SCAN single point with electric field gradients (12 atoms, 270 k-points): 12 s on 4 vCPUs (AMD EPYC)."]}}